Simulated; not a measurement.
{"formula": "RbTl2AuO2", "space_group": "Pnnm", "property": "Mössbauer parameters", "of": {"nucleus": "197Au"}, "method": {"name": "r²SCAN+rVV10", "program": "dft", "known_error": "Those of linear gold(I) were 11 to 38% too small, and those of square-planar gold(III) up to 1.9 mm/s off, most of all where the measured one is near zero."}, "notes": ["Spin–orbit coupling is left out, which can move the gradients at and beside Tl and Au. In our tests it moved some heavy elements' by next to nothing, and Bi's in Bi₂Se₃ by over half.", "The line was fitted to shifts from −1.47 to +2.45 mm/s, so one outside that range may be further off."], "caution": "The crystal's structure or ground state is in some doubt; see the notes after the results.", "structure": {"cell": {"a": 6.601, "b": 12.191, "c": 3.535}, "sites": [["Rb", "2a", 0, 0, 0], ["Tl", "4g", 0.3521, 0.2283, 0], ["Au", "2c", 0, 0.5, 0], ["O", "4g", 0.2303, 0.6079, 0]], "relaxed_in": "r²SCAN+rVV10", "starting_structure": "a calculated one, made by putting other elements into a structure from the Materials Project or the Crystallography Open Database and relaxing it with the learned potential PET-OMat"}, "values": {"sites": {"Au": {"isomer_shift_mm_per_s": null, "quadrupole_splitting_mm_per_s": -5.17, "Vzz_1e21_V_per_m2": -48.6, "asymmetry": 0.15, "Vzz_axis": "towards a neighbouring O"}}}, "ground_state": {"method": "r²SCAN+rVV10", "program": "dft", "energy_above_hull_meV_per_atom": 89, "magnetic_order": "none"}, "notes_on_the_results": {"notes": ["The parameters are for atoms at rest. Velocities are for the γ ray of 77.3 keV. The splitting has the sign of eQVzz, for the ground level's tabulated quadrupole moment Q of +547 mb (Stone, IAEA, INDC(NDS)-0833, 2021).", "At Au the isomer shift comes out as +2.98 mm/s.", "By Löwdin's projections in the DFT code, Au's d orbitals hold 9.50 electrons, and dxy + dx²−y² − (dxz + dyz)/2 − dz² is +0.42, with z along the axis of Vzz. These counts move charge from anions to cations, so they compare only between sites with like neighbours, and to about 0.03 electron. A positive imbalance makes Vzz more positive, but uneven p orbitals, which aren't counted, often outweigh it.", "The isomer shift is against a source in Pt, from the density at the nucleus by a straight line that is fitted to the measured shifts of 12 sites. It misses those by nearly a fifth of their range, so the shift isn't given as a value.", "The remaining notes are on the crystal's structure and ground state.", "In our tests on compounds of Rh, Ir, Pd, Pt or Au with oxygen or a halogen, so narrow a gap in r²SCAN+rVV10 was typically 45 to 65% narrower than HSE06's, which may itself be too wide."]}, "run_times": {"this_property": ["r²SCAN+rVV10 single point with electric field gradients (12 atoms, 162 k-points): 36 s on 4 vCPUs (Intel Xeon).", "r²SCAN+rVV10 single point (12 atoms, 162 k-points): 24 s on 4 vCPUs (Intel Xeon).", "Together these used 4.0 vCPU-minutes."]}}